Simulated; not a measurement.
{"formula": "Fe3P", "space_group": "I-4", "property": "relaxed structure and ground state", "method": {"name": "HSEsol", "program": "dft", "in_general": "The crystal is relaxed with density functional theory in a plane-wave PAW code, using HSEsol, a hybrid of PBEsol with a quarter of exact exchange at short range, with spin. DFT starts from a learned potential's guess (PET-MAD or PET-OMat) where that lies near the starting structure, and from the starting structure too where the guess goes far. A few collinear magnetic orders are tried wherever a moment survives, and the relaxation keeps the starting symmetry unless such an order lowers it. All this is at 0 K, for perfectly ordered crystals, without zero-point energy, spin–orbit coupling, a Hubbard U or long-range dispersion forces. Here r²SCAN relaxes each crystal first and searches its magnetic orders. HSEsol then relaxes it again on a coarser k-mesh, and its energy is corrected to the usual mesh by the change that r²SCAN shows between the two. In HSE06, where we tested it, that leaves an error of about 2 meV per atom in an insulator, and up to 20 in a metal. Where both functionals give a crystal no moments and a gap of over 0.15 eV, and r²SCAN shows that the coarser mesh displaces its structure, that is corrected in the same way.", "caveats": ["In a magnetic alloy or element, HSEsol has several states of the d orbitals, and one of lower symmetry may lie below this one. In our tests in HSE06 one did in four of eight such metals, by 0.04 to 0.21 eV per atom. Opposed spins can themselves lower the symmetry and reach such a state, so the difference between the two orders may be off by as much.", "HSEsol keeps HSE06's screening length, which HSE06's authors chose partly by its agreement with 13 solids' measured band gaps."]}, "notes": ["In a magnetic alloy or element, HSEsol has several states of the d orbitals, and one of lower symmetry may lie below this one. In our tests in HSE06 one did in four of eight such metals, by 0.04 to 0.21 eV per atom. Opposed spins can themselves lower the symmetry and reach such a state, so the difference between the two orders may be off by as much.", "HSEsol began from r²SCAN's result, and ran on a coarser k-mesh. Its energy is corrected to the usual mesh by the change that r²SCAN shows between the two, which in a metal leaves it uncertain by 5 to 20 meV per atom."], "caution": "Some of these results are doubtful; see the notes after them.", "structure": {"cell": {"a": 9.115, "c": 4.46}, "sites": [["Fe", "8g", 0.0117, 0.1459, 0.2413], ["Fe", "8g", 0.0851, 0.5981, 0.019], ["Fe", "8g", 0.191, 0.7086, 0.4801], ["P", "8g", 0.0224, 0.208, 0.7361]], "relaxed_in": "HSEsol", "starting_structure": "a calculated one from the Materials Project", "before_relaxation": {"space_group": "I-4", "cell": {"a": 9.099, "c": 4.389}, "sites": [["Fe", "8g", 0.0269, 0.1384, 0.2481], ["Fe", "8g", 0.0817, 0.6032, 0.0112], ["Fe", "8g", 0.1709, 0.717, 0.4893], ["P", "8g", 0.0425, 0.2062, 0.7467]]}}, "values": {"volume_Å3_per_atom": 11.58, "density_g_per_cm3": 7.12, "formation_energy_eV_per_atom": -0.255, "band_gap_eV": 0.0, "magnetic_order": "ferromagnetic", "net_spin_moment_μB_per_formula_unit": 8.04, "largest_atomic_spin_moment_μB": 3.01}, "notes_on_the_results": {"notes": ["Relaxed Fe₃P: space group I-4, 16 atoms in the primitive cell, 11.58 Å³ per atom, 7.12 g/cm³", "Neighbours: Fe1 has 4 P at 2.28 to 2.36 Å and 8 Fe at 2.51 to 2.87 Å. Fe2 has 2 P at 2.31 and 2.38 Å and 12 Fe at 2.37 to 2.93 Å. Fe3 has 3 P (1 at 2.31, 1 at 2.38 and 1 at 2.64 Å) and 10 Fe at 2.49 to 2.87 Å [1 more P at 3.21 Å]. P has 9 Fe at 2.28 to 2.64 Å.", "Formation energy: −0.255 eV per atom, from ferromagnetic bcc Fe (space group Im-3m) and black P (space group Cmce; measured enthalpies usually start from red P or else from white P, which lies higher).", "Magnetism: undecided, since HSEsol can't rank its best parallel and opposed orders. The results here are for the one that is ferromagnetic, with a net moment of 8.04 μB per formula unit (μ₀M = 2.023 T). The moments within atomic spheres, whose radii are about 0.4 of each atom's shortest bond and so grow with it, are Fe1 2.49, Fe2 3.01, Fe3 2.95, P −0.08 μB. r²SCAN searched the magnetic orders from 24 collinear starts, and its best with opposed spins was then relaxed in HSEsol too. In HSEsol that lies 10.2 meV per Fe above parallel spins, give or take 27 on these k-meshes, which is too little to rank them. In r²SCAN itself, the best order with opposed spins lies 49 meV per Fe above parallel spins.", "r²SCAN had relaxed the crystal to 11.36 Å³ per atom.", "Band gap (HSEsol): none, so it is a metal. The run keeps the crystal's symmetry, so it would miss a gap that needs orbitals or charges to order."]}, "run_times": {"this_calculation": ["r²SCAN single point, 19 runs: from 12 s (16 atoms, 180 k-points, light settings) to 1.9 min (32 atoms, 90 k-points, spin-polarised, light settings) on 4 vCPUs, summing to 14 min.", "r²SCAN single point, 12 runs (spin-polarised): from 10 s (16 atoms, 180 k-points, light settings) to 55 s (16 atoms, 648 k-points) on 16 vCPUs, summing to 5.0 min.", "r²SCAN relaxation, 2 runs (spin-polarised): 7 s (16 atoms, 320 k-points, 11 steps) and 7 s (32 atoms, 108 k-points, 10 steps) on one H100 GPU.", "r²SCAN relaxation, 2 runs (32 atoms, spin-polarised): 33 s (96 k-points, 2 steps) and 49 s (108 k-points, 8 steps) on 16 vCPUs (AMD EPYC).", "HSEsol single point, 4 runs (spin-polarised): from 4.3 min (16 atoms, 96 k-points) to 14 min (32 atoms, 48 k-points) on 32 vCPUs (AMD EPYC), summing to 35 min.", "HSEsol relaxation, 2 runs (spin-polarised): 22 min (16 atoms, 96 k-points, 8 steps) and 91 min (32 atoms, 48 k-points, 5 steps) on 32 vCPUs (Intel Xeon).", "Together these used 82 vCPU-hours and 15 s of an H100."]}}